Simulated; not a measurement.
{"formula": "LuTiSi", "space_group": "P4/nmm", "property": "relaxed structure and formation energy", "method": {"name": "r²SCAN", "program": "dft", "known_error": "On alloys and other crystals with few anions or none in our tests, it missed measured formation enthalpies by 0.05 eV per atom and volumes by 1.5% on average. Its competing phases and elements may have used one too. Put on one zero, their energies agreed within 0.13 meV per atom in nine of ten, but about one magnetic run in fifty ended in another state."}, "notes": ["A learned potential took the relaxation's first steps, and DFT finished it. No distortion of lower symmetry was looked for, except any that an order of spins or orbitals brings, so the crystal may be unstable against one.", "The hull is built from a list of measured and predicted phases of these elements, in the same method. Most of those were relaxed by a learned potential and then loosely by DFT, which in a few left the potential's cell as it was.", "In our tests the cohesive energies of 22 transition metals missed by 0.4 eV per atom on average, and a compound carries its elements' errors in proportion.", "The states at the Fermi level are averaged over about 0.1 eV.", "Our list of phases has no other structure of this formula, so none was compared.", "r²SCAN can give a metal moments that are too large, or that the real one lacks, and can choose the wrong order."], "values": {"formation_energy_eV_per_atom": -0.729, "energy_above_hull_meV_per_atom": 0, "cohesive_energy_eV_per_atom": 5.29, "band_gap_eV": 0.0, "states_at_fermi_level_per_eV_per_atom": 0.44, "unenhanced_sommerfeld_coefficient_mJ_per_K2_per_mol_of_atoms": 1.05, "density_g_per_cm3": 7.14, "volume_Å3_per_atom": 19.44, "magnetic_order": "ferromagnetic", "kind_of_order_is_decided_in_this_method": true, "net_moment_μB_per_formula_unit": 0.5, "dimensions_of_bonding": 3, "is_polar": false, "nearest_neighbours_Å": {"Ti–Si": 2.7, "Lu–Si": 2.9}, "neighbours": {"Lu": "5 Si (4 at 2.90 and 1 at 3.01 Å), 4 Ti at 3.26 Å and 4 Lu at 3.60 Å", "Ti": "4 Si at 2.70 Å, 4 Ti at 2.80 Å and 4 Lu at 3.26 Å", "Si": "4 Ti at 2.70 Å and 5 Lu (4 at 2.90 and 1 at 3.01 Å)"}, "shortest_distances_of_other_pairs_Å": {"Si–Si": 3.96}, "lowest_mixture_of_other_formulas": [{"formula": "Ti5Si3", "space_group": "P6_3/mcm", "share_of_atoms": 0.533, "formation_energy_eV_per_atom": -0.802, "structure_is_from": "the Materials Project"}, {"formula": "Lu5Si3", "space_group": "P6_3/mcm", "share_of_atoms": 0.356, "formation_energy_eV_per_atom": -0.762, "structure_is_from": "the Materials Project"}, {"formula": "Lu", "share_of_atoms": 0.111}], "energy_above_that_mixture_meV_per_atom": -30}, "structure": {"origin_choice": 2, "cell": {"a": 3.96, "c": 7.437}, "sites": [["Lu", "2c", 0.25, 0.25, 0.3481], ["Ti", "2a", 0.75, 0.25, 0], ["Si", "2c", 0.25, 0.25, 0.753]], "relaxed_in": "r²SCAN", "before_relaxation": {"source": "a calculated one from the Materials Project", "space_group": "P4/nmm", "origin_choice": 2, "cell": {"a": 3.966, "c": 7.437}, "sites": [["Lu", "2c", 0.25, 0.25, 0.348], ["Ti", "2a", 0.75, 0.25, 0], ["Si", "2c", 0.25, 0.25, 0.7535]]}}, "notes_on_the_results": {"notes": ["The formation energy is relative to hcp Lu (ferromagnetic in r²SCAN, unlike the real metal; the moments lower it by about 25 meV per atom), ω-Ti (lower in r²SCAN than its usual form) and diamond Si.", "The relaxed crystal is itself among the listed phases, one from the Materials Project, and the Materials Project or the COD lists a sample in its space group."]}, "run_times": {"relaxation_and_ground_state": ["r²SCAN single point, 11 runs: from 7 s (6 atoms, 384 k-points, light settings) to 26 s (6 atoms, 1,024 k-points, spin-polarised) on 4 vCPUs (AMD EPYC), summing to 2.7 min.", "r²SCAN single point, 8 runs (spin-polarised): from 9 s (12 atoms, 192 k-points, light settings) to 56 s (24 atoms, 256 k-points) on 16 vCPUs (AMD EPYC), summing to 2.9 min.", "r²SCAN relaxation, 3 runs (spin-polarised): from 11 s (6 atoms, 384 k-points, 6 steps) to 81 s (24 atoms, 96 k-points, 5 steps) on 16 vCPUs (AMD EPYC), summing to 1.8 min.", "r²SCAN single point (6 atoms, 384 k-points, spin-polarised, light settings): 2.3 min on 4 vCPUs (AMD EPYC).", "r²SCAN single point with band energies (6 atoms, 1,024 k-points, bands at 175 k-points, spin-polarised): 17 s on 16 vCPUs (AMD EPYC).", "Together these used 1.7 vCPU-hours."]}}